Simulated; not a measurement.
{"molecule": "TiMe4", "what": "How tetramethyltitanium ionises, takes up an electron and breaks into ions, in the gas", "formula": "C4H12Ti", "ligands": {"Me": "methyl"}, "about": "Each species is calculated as one molecule in vacuum, in its lowest form found. Molecules are chosen to fill series, and some have never been made.", "series": ["The ions of MMe4, in the gas", "The ions of TiX4, in the gas", "The ions of TiCp₄₋ₙMeₙ, in the gas", "The ions of TiMeₙ, in the gas", "The ions of TiMe₄₋ₙFₙ, in the gas", "The ions of TiMe₄₋ₙClₙ, in the gas", "Ions by the loss of Me from MMe4, in the gas", "Ions by the loss of X from TiX4, in the gas", "Ions by the loss of Me from TiCp₄₋ₙMeₙ, in the gas", "Ions by the loss of Me from TiMeₙ, in the gas"], "method": {"program": "PySCF 2.15.1, with density fitting. Our own code converges most of its orbitals, by direct minimisation, moves the atoms, and does some of its sums in a faster order.", "structures": "Relaxed in ωB97X-D3(BJ) and def2-TZVP (def2-SVP on C and H past 12 atoms), with core potentials beyond Kr, and with diffuse s and p functions for an anion. Differences of its forces gave the harmonic vibrations. Hirshfeld's charges and spins rest on spherical, spin-restricted Hartree–Fock atoms in their ground configurations, with fractional fillings.", "search": "A neutral's shapes, conformers and spins were searched with the learned potential OrbMol-v2, and then with DFT. Each ion was relaxed in its likely spins, first in def2-SVP, from the neutral's structure, from forms that the potential proposed and, with up to 8 atoms, from stretched and bent ones. It's the lowest form that any start reached, even if its bonds changed. Other isomers weren't searched for, and may lie lower.", "energies": "Differences of single points on those structures, with all electrons and scalar relativity (X2C), in x2c-TZVPPall with diffuse s, p and d functions (on H, x2c-TZVPall with a diffuse s). Each electronic state is the lowest found in ωB97X-D3(BJ), and the other methods start from it. Open shells are unrestricted, and so is a singlet where that was found to lower it. The main method is ωB97M-V, whose VV10 term is added after convergence, and B2GP-PLYP is a double hybrid. Each species has the spin that is lowest in ωB97M-V, unless all three other functionals put another lower. PBE0, and r²SCAN more so, tend to spread a hole or an extra electron too widely, which makes such ions too stable. An anion counts only if it holds its electron, in ωB97M-V and at its own structure, since the energy of one that doesn't depends on the basis.", "CCSD(T)": "On BHandHLYP's determinant of the same state, in x2c-QZVPPall with diffuse s to f functions (on H, x2c-TZVPPall with diffuse s and p). The empty orbitals are cut to the natural ones with fillings over about 10⁻⁴, and MP2 adds the rest. The valence is correlated, with the outer core of groups 1 to 12 and the filled d shell of groups 13 and 14. It isn't extrapolated to a complete basis.", "shared_terms": "Every method's value includes the same spin–orbit shift, from two-component X2C with Boettger's screening, in a split-valence basis, with 30% exact and 70% non-collinear Slater exchange, whose spin part is scaled where a transition metal's spin would otherwise change. In tests that scaling itself lowered a state by up to 0.14 eV (2% of an ionisation energy), and which states had it isn't recorded. The shift can also miss much of a degenerate level's lowering, which matters most in small radicals of heavy metals. Adiabatic values and thresholds are for 0 K, with the same unscaled zero-point energies. Vertical ones have none. An affinity is positive where the anion lies below the neutral.", "neutrals_whose_search_was_refined_in_PBE0-D3(BJ)_in_dft": ["TiMe4", "TiMe3", "CH3"]}, "checks_against_measurements": ["On 24 measured vertical ionisation energies of transition metals' compounds (d⁰ and d¹⁰ halides and oxides, metallocenes and two carbonyls), ωB97M-V is off by a mean of 0.22 eV (2.3%), which passes the limit of 5% that was set beforehand, as do its trends. It had no case like this one, so this counts as unchecked.", "On 23 measured adiabatic ionisation energies of transition metals' compounds (small oxides, carbonyls, Cp compounds and three monofluorides), ωB97M-V is off by a mean of 0.22 eV (2.9%), which passes the limit of 5% that was set beforehand, as do its trends. It had no case like this one, so this counts as unchecked.", "On 36 measured adiabatic electron affinities of transition metals' compounds (mostly oxides and carbonyls, with only two halides), ωB97M-V is off by a mean of 0.20 eV (9.8%), which passes the limit of 12% that was set beforehand, as do its trends. It had no case like this one, so this counts as unchecked.", "On 14 measured vertical detachment energies (two thirds of them of metal halides' closed-shell anions), ωB97M-V is off by a mean of 0.13 eV (2.7%), but that is too few to judge. It gave no value for 1 more. Its mean signed error is -2.0%, and its largest is 0.22 eV. Its differences between related molecules are 17% off, and 5 of the 5 that are clearly not zero have the right sign. The other methods' mean errors are PBE0-D3(BJ) 11.1% on 14, r²SCAN-D4 15.0% on 14, B2GP-PLYP-D3(BJ) 5.4% on 14, CCSD(T) 1.2% on 14.", "On 16 measured thresholds of dissociative ionisation (of halomethanes, three hydrides and three carbonyls), ωB97M-V is off by a mean of 0.25 eV (2.1%), which passes the limit of 3% that was set beforehand, as do its trends. It had no case like this one, so this counts as unchecked.", "Vertical affinities and the other thresholds have no check of their own."], "check_of_the_search": "120 of these molecules, of up to 25 atoms, were drawn at random and calculated again from other starts, with twice the search. Of 63 main-group ones, 59 kept their ionisation energies and adiabatic affinity within 0.05 eV (about 0.5% of an ionisation energy), and in 1 a value changed by over 0.2 eV or only one search found the ion. Of 57 with a transition metal, 54 kept their ionisation energies and adiabatic affinity within 0.05 eV (about 0.5% of an ionisation energy), and in none a value changed by over 0.2 eV or only one search found the ion.", "check_in_a_second_code": "Psi4 1.11 repeated ωB97M-V's single points for 56 small molecules drawn at random, from its own first guess and with no search for the electronic state. Of 99 adiabatic ionisation energies and affinities, 88 agree within 0.02 eV (about 0.2% of an ionisation energy, or 1% of an affinity), and 9 differ by over 0.1 eV. In 8 of those Psi4's total energies are the higher, as they would be if it stopped in a higher state. The median difference is 0.3 meV. ", "doubts": ["Some of these results are doubtful; see the notes after them."], "ionisation": {"vertical_ionisation_energy": {"eV": {"ωB97M-V": 9.53, "PBE0-D3(BJ)": 9.2, "r²SCAN-D4": 9.01, "B2GP-PLYP-D3(BJ)": 9.46, "CCSD(T)": 9.53}, "agreement": "They agree on its sign, and span 0.52 eV (5% of ωB97M-V's).", "of_which_eV": {"spin–orbit": 0.0}}, "adiabatic_ionisation_energy": {"the_ion_is": "rearranged", "eV": {"ωB97M-V": 7.04, "PBE0-D3(BJ)": 7.0, "r²SCAN-D4": 7.27, "B2GP-PLYP-D3(BJ)": 7.21, "CCSD(T)": 7.29}, "agreement": "They agree on its sign, and span 0.29 eV (4% of ωB97M-V's).", "of_which_eV": {"zero-point": 0.21, "spin–orbit": 0.0}}, "the_ion's_relaxation_from_the_neutral's_structure_in_ωB97M-V_eV": -2.7, "the_orbital_that_is_emptied_in_ωB97M-V": {"percent_on": {"C 2p": 64, "Ti 3d": 27}, "rms_radius_Å": 1.9, "without_that_electron_it_is_a": "doublet"}, "notes": ["TiMe4⁺ has 2 new Ti–H contacts at a bonding distance (2.12, 2.19 Å) and 1 new C–C contact at a bonding distance (1.53 Å).", "A spectrum is unlikely to show the adiabatic value, since that form is so unlike the neutral, and a barrier may lie between them.", "In the search's def2-SVP, the lowest form with the neutral's bonds is a doublet 2.1 eV higher, which may not be a minimum."]}, "attachment": {"vertical_electron_affinity": {"eV": {"ωB97M-V": 0.26, "PBE0-D3(BJ)": 0.13, "r²SCAN-D4": 0.04, "B2GP-PLYP-D3(BJ)": 0.05, "CCSD(T)": 0.17}, "agreement": "They leave its sign open, as one is within 0.05 eV of zero, and span 0.22 eV (85% of ωB97M-V's).", "of_which_eV": {"spin–orbit": 0.0}}, "adiabatic_electron_affinity": {"eV": {"ωB97M-V": 0.82, "PBE0-D3(BJ)": 0.65, "r²SCAN-D4": 0.4, "B2GP-PLYP-D3(BJ)": 0.6, "CCSD(T)": 0.72}, "agreement": "They agree on its sign, and span 0.42 eV (51% of ωB97M-V's).", "of_which_eV": {"zero-point": 0.08, "spin–orbit": 0.0}}, "anion's_vertical_detachment_energy": {"eV": {"ωB97M-V": 1.19, "PBE0-D3(BJ)": 1.01, "r²SCAN-D4": 0.71, "B2GP-PLYP-D3(BJ)": 0.92, "CCSD(T)": 1.04}, "agreement": "They agree on its sign, and span 0.48 eV (40% of ωB97M-V's).", "of_which_eV": {"spin–orbit": 0.0}}, "the_ion's_relaxation_from_the_neutral's_structure_in_ωB97M-V_eV": -0.48, "the_extra_electron's_orbital_in_the_relaxed_anion_in_ωB97M-V": {"percent_on": {"Ti 3d": 90, "H 1s": 5}, "rms_radius_Å": 1.1, "without_that_electron_it_is_a": "singlet"}}, "breaking": {"a_threshold_is": "The least energy that an electron has to bring, for two parts at rest in their lowest forms. An ion can appear later than that, since no barrier or rate of breaking is calculated, and attachment happens only at the molecule's resonances, which aren't calculated either. A negative threshold means that the step gives out energy. To break a bond into neutrals or an ion pair, an electron usually has to excite the molecule first, which can take several eV more than the energy given. Only the breaks that are listed were calculated, and another, such as one within a ligand or the loss of H2 or HX, may need less.", "breaks": [{"parts": [{"species": "TiMe3", "name": "trimethyltitanium", "spins": {"TiMe3": "doublet", "TiMe3⁺": "singlet", "TiMe3⁻": "triplet"}, "in_ωB97M-V_eV": {"adiabatic ionisation energy": 6.99, "adiabatic electron affinity": 0.52}}, {"species": "CH3", "name": "methyl radical", "spins": {"CH3": "doublet", "CH3⁺": "singlet", "CH3⁻": "singlet"}, "in_ωB97M-V_eV": {"adiabatic ionisation energy": 9.74, "adiabatic electron affinity": 0.05}}], "thresholds": [{"bond dissociation energy at 0 K": "TiMe4 → TiMe3 + CH3", "eV": {"ωB97M-V": 2.6, "PBE0-D3(BJ)": 2.6, "r²SCAN-D4": 2.68, "B2GP-PLYP-D3(BJ)": 2.73, "CCSD(T)": 2.78}, "agreement": "They agree on its sign, and span 0.18 eV (7% of ωB97M-V's).", "of_which_eV": {"zero-point": -0.15, "spin–orbit": 0.0}}, {"dissociative ionisation": "e⁻ + TiMe4 → TiMe3⁺ + CH3 + 2 e⁻", "eV": {"ωB97M-V": 9.59, "PBE0-D3(BJ)": 9.51, "r²SCAN-D4": 9.45, "B2GP-PLYP-D3(BJ)": 9.59, "CCSD(T)": 9.69}, "agreement": "They agree on its sign, and span 0.24 eV (3% of ωB97M-V's).", "of_which_eV": {"zero-point": -0.13, "spin–orbit": 0.0}, "dissociation_energy_of_TiMe4⁺_into_these_in_ωB97M-V_eV": 2.55}, {"dissociative ionisation": "e⁻ + TiMe4 → TiMe3 + CH3⁺ + 2 e⁻", "eV": {"ωB97M-V": 12.34, "PBE0-D3(BJ)": 12.6, "r²SCAN-D4": 12.83, "B2GP-PLYP-D3(BJ)": 12.5, "CCSD(T)": 12.59}, "agreement": "They agree on its sign, and span 0.49 eV (4% of ωB97M-V's).", "of_which_eV": {"zero-point": -0.11, "spin–orbit": 0.0}, "dissociation_energy_of_TiMe4⁺_into_these_in_ωB97M-V_eV": 5.3}, {"dissociative attachment": "e⁻ + TiMe4 → TiMe3⁻ + CH3", "eV": {"ωB97M-V": 2.08, "PBE0-D3(BJ)": 2.13, "r²SCAN-D4": 2.3, "B2GP-PLYP-D3(BJ)": 2.28, "CCSD(T)": 2.3}, "agreement": "They agree on its sign, and span 0.22 eV (11% of ωB97M-V's).", "of_which_eV": {"zero-point": -0.22, "spin–orbit": 0.0}, "dissociation_energy_of_TiMe4⁻_into_these_in_ωB97M-V_eV": 2.9}, {"dissociative attachment": "e⁻ + TiMe4 → TiMe3 + CH3⁻", "eV": {"ωB97M-V": 2.55, "PBE0-D3(BJ)": 2.68, "r²SCAN-D4": 2.81, "B2GP-PLYP-D3(BJ)": 2.78, "CCSD(T)": 2.73}, "agreement": "They agree on its sign, and span 0.26 eV (10% of ωB97M-V's).", "of_which_eV": {"zero-point": -0.18, "spin–orbit": 0.0}, "dissociation_energy_of_TiMe4⁻_into_these_in_ωB97M-V_eV": 3.37}, {"ion pair": "e⁻ + TiMe4 → TiMe3⁺ + CH3⁻ + e⁻", "eV": {"ωB97M-V": 9.54, "PBE0-D3(BJ)": 9.59, "r²SCAN-D4": 9.58, "B2GP-PLYP-D3(BJ)": 9.63, "CCSD(T)": 9.63}, "agreement": "They agree on its sign, and span 0.09 eV (1% of ωB97M-V's).", "of_which_eV": {"zero-point": -0.16, "spin–orbit": 0.0}}]}], "notes": ["In ωB97M-V the lowest dissociative ionisation here is e⁻ + TiMe4 → TiMe3⁺ + CH3 + 2 e⁻, at 9.59 eV. It's the lowest in the other methods too.", "In ωB97M-V the lowest dissociative attachment here is e⁻ + TiMe4 → TiMe3⁻ + CH3, at 2.08 eV. It's the lowest in the other methods too."]}, "structures": [{"species": "TiMe4", "spin": "singlet", "in_ωB97X-D3(BJ)": {"parts": [{"part": "Ti", "count": 1, "Hirshfeld_charge_e": 0.56}, {"part": "Me", "count": 4, "distances_Å": {"Ti–C": 2.06}, "Hirshfeld_charge_e": -0.14}], "angles_degrees": {"C–Ti–C": [109, 110]}, "zero_point_energy_eV": 3.723, "atoms_Å": "Ti 0.000 0.000 0.000; C -1.448 0.604 1.335; H -1.271 0.148 2.326; H -1.432 1.703 1.446; H -2.449 0.300 0.981; C 1.649 1.223 0.182; H 1.474 2.182 -0.337; H 1.856 1.431 1.247; H 2.536 0.738 -0.262; C 0.549 -1.944 0.406; H 1.303 -1.968 1.213; H 0.981 -2.417 -0.494; H -0.330 -2.533 0.727; C -0.731 0.125 -1.922; H 0.099 0.251 -2.640; H -1.286 -0.794 -2.183; H -1.415 0.988 -2.018"}}, {"species": "TiMe4⁺", "spin": "doublet", "⟨S²⟩_in_ωB97M-V": 0.76, "starts_relaxed": {"by the learned potential": 18, "by DFT": 3}, "in_ωB97X-D3(BJ)": {"parts": [{"part": "Ti", "count": 1, "Hirshfeld_charge_e": 0.63, "Hirshfeld_spin": 0.97}, {"part": "Me", "count": 2, "distances_Å": {"Ti–C": 2.023}, "Hirshfeld_charge_e": -0.05, "Hirshfeld_spin": -0.01}, {"part": "Me", "count": 1, "distances_Å": {"Ti–C": 2.567}, "Hirshfeld_charge_e": 0.21, "Hirshfeld_spin": 0.03}, {"part": "Me", "count": 1, "distances_Å": {"Ti–C": 2.311}, "Hirshfeld_charge_e": 0.25, "Hirshfeld_spin": 0.03}], "angles_degrees": {"C–Ti–C": [36, 114, 122, 123]}, "zero_point_energy_eV": 3.936, "atoms_Å": "Ti 0.000 0.000 0.000; C -1.658 0.616 0.983; H -1.272 0.810 2.008; H -2.181 1.521 0.634; H -2.376 -0.222 1.041; C 1.425 1.572 -1.445; H 1.324 2.666 -1.475; H 1.599 1.346 -0.357; H 2.368 1.285 -1.930; C 0.342 -1.992 0.100; H 0.946 -2.084 1.030; H 0.893 -2.482 -0.719; H -0.617 -2.517 0.262; C 0.228 0.890 -2.120; H 0.149 1.180 -3.176; H 0.303 -0.224 -2.161; H -0.762 1.184 -1.694"}}, {"species": "TiMe4⁻", "spin": "doublet", "⟨S²⟩_in_ωB97M-V": 0.75, "starts_relaxed": {"by the learned potential": 18, "by DFT": 2}, "in_ωB97X-D3(BJ)": {"parts": [{"part": "Ti", "count": 1, "Hirshfeld_charge_e": 0.39, "Hirshfeld_spin": 0.92}, {"part": "Me", "count": 4, "distances_Å": {"Ti–C": 2.178}, "Hirshfeld_charge_e": -0.35, "Hirshfeld_spin": 0.02}], "angles_degrees": {"C–Ti–C": [105, 111, 112]}, "zero_point_energy_eV": 3.638, "atoms_Å": "Ti 0.000 0.000 0.000; C -1.577 0.642 1.358; H -1.172 0.581 2.390; H -1.907 1.690 1.202; H -2.485 0.005 1.328; C 1.783 1.234 0.208; H 1.487 2.283 -0.004; H 2.223 1.221 1.226; H 2.594 0.976 -0.503; C 0.655 -2.032 0.428; H 1.051 -2.173 1.455; H 1.422 -2.417 -0.275; H -0.234 -2.692 0.331; C -0.861 0.155 -1.994; H -0.083 -0.168 -2.719; H -1.744 -0.498 -2.155; H -1.160 1.185 -2.279"}}], "notes_on_the_results": {"doubts": ["The singlet of TiMe3⁻ lies too close to its triplet to be sure of its spin.", "In B2GP-PLYP-D3(BJ), TiMe4⁺ at the neutral's structure slid away from the electronic state that it started in."]}, "run_times": ["ωB97X-D3(BJ) relaxations of a neutral species, with its vibrations, and its single points in four functionals and with spin–orbit coupling, and its ions at that structure, its Hartree–Fock orbitals and its dipole in small fields, in PySCF (17 atoms): 867 s on 8 vCPUs (AMD EPYC).", "CCSD(T) in a quadruple-zeta basis, in PySCF, 12 runs (13 to 17 atoms): 145 to 3,675 s each on 16 vCPUs (AMD EPYC, Intel Xeon).", "search over the ions' shapes, conformers and spins, with the learned potential OrbMol-v2, 3 runs (4 to 17 atoms): 24 to 57 s each on 4 vCPUs (AMD EPYC, Intel Xeon).", "ωB97X-D3(BJ) relaxations of a cation, with its vibrations, and its single points in four functionals and with spin–orbit coupling, in PySCF (17 atoms): 500 s on 8 vCPUs (Intel Xeon).", "ωB97X-D3(BJ) relaxations of an anion, with its vibrations, and its single points in four functionals and with spin–orbit coupling, in PySCF (17 atoms): 782 s on 8 vCPUs (Intel Xeon).", "ωB97X-D3(BJ) relaxations of a neutral species, with its vibrations, and its single points in four functionals and with spin–orbit coupling, and its ions at that structure, its Hartree–Fock orbitals and its dipole in small fields, in PySCF, 2 runs (4 to 13 atoms): 35 to 889 s each on 4 vCPUs (AMD EPYC, Intel Xeon).", "ωB97X-D3(BJ) relaxations of a cation, with its vibrations, and its single points in four functionals and with spin–orbit coupling, in PySCF, 2 runs (4 to 13 atoms): 17 to 379 s each on 4 vCPUs (AMD EPYC).", "ωB97X-D3(BJ) relaxations of an anion, with its vibrations, and its single points in four functionals and with spin–orbit coupling, in PySCF, 2 runs (4 to 13 atoms): 29 to 1,040 s each on 4 vCPUs (AMD EPYC).", "CCSD(T) in a quadruple-zeta basis, in PySCF, 3 runs (4 atoms): 9 to 14 s each on 4 vCPUs (AMD EPYC)."]}